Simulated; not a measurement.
{"formula": "CeGaSn2Cl8", "space_group": "P-1", "property": "Bader charges", "method": {"name": "r²SCAN+U (U = 1 eV on Ce), with Bader's analysis of the density", "program": "our DFT code", "known_error": "In our tests on over 100 crystals, our DFT code's and VASP's mean charges of an element differed by 0.01 e in the median, and by about 0.3 e at most, in perchlorates, where our DFT code's match a calculation with all the electrons."}, "notes": ["A Bader charge is not an oxidation state: in a salt it's usually smaller, and in an alloy it also counts how the atoms share the space.", "Our own script averages the atoms' charges, and gives any maximum of the density on a bond between two like atoms of a non-metal or metalloid to those atoms.", "The values leave out spin–orbit coupling.", "The remaining notes are on the crystal's structure and ground state.", "In our tests on UO₂, CeO₂ and CeF₃, the gap in r²SCAN+U was about 1 to 3 eV too narrow (against the measured gaps in Chen and Kaltsoyannis, J. Phys. Chem. C 126, 11426, 2022; Lukens et al., Chemical Science, 2023; and Itoh et al., Journal of Luminescence, 2009).", "r²SCAN+U can choose the wrong magnetic order, or give one to a crystal that really has none."], "caution": "The crystal's structure or ground state is in some doubt; see the notes after the results.", "values": {"mean_charges_e": {"Ce": 2.11, "Ga": 0.79, "Sn": 1.36, "Cl": -0.7}, "mean_basin_volumes_Å3": {"Ce": 20.6, "Ga": 25.2, "Sn": 25.1, "Cl": 34.3}}, "structure": {"cell": {"a": 6.255, "b": 6.711, "c": 9.022, "alpha": 88.59, "beta": 87.27, "gamma": 89.61}, "sites": [["Ce", "1a", 0, 0, 0], ["Ga", "1b", 0, 0, 0.5], ["Sn", "2i", 0.4851, 0.5011, 0.2588], ["Cl", "2i", 0.2144, 0.8153, 0.764], ["Cl", "2i", 0.2606, 0.8742, 0.2249], ["Cl", "2i", 0.2555, 0.3391, 0.9596], ["Cl", "2i", 0.2792, 0.343, 0.5545]], "relaxed_in": "r²SCAN+U (U = 1 eV on Ce)", "starting_structure": "a calculated one from the Alexandria database"}, "ground_state": {"method": "r²SCAN+U", "program": "our DFT code", "energy_above_hull_meV_per_atom": 93, "magnetic_order": "ferromagnetic", "kind_of_order_is_decided_in_this_method": false}, "notes_on_the_results": {"notes": ["The basins leave out 2% of the cell, where the density is under 0.001 electrons per bohr³.", "The remaining notes are on the crystal's structure and ground state.", "The magnetic order is undecided, since the lowest states are too close to rank with confidence."]}, "run_times": {"this_property": ["Our DFT code, r²SCAN+U single point with Bader charges (12 atoms, 96 k-points, spin-polarised): 69 s on 16 vCPUs (Intel Xeon)."]}}